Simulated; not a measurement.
{"formula": "MgAg6Ga", "space_group": "P-1", "property": "orbital make-up of the electronic states", "method": {"name": "r²SCAN, with Löwdin's projections of the states", "program": "our DFT code", "known_error": "In our tests on 61 crystals, our DFT code and VASP agreed within 0.05 eV on a centre and 1 point on a share nine times in ten, but another choice of orbitals often changes a share by 10 to 60% of itself, and typically moves a centre by 0.1 eV, or by 0.3 for an early metal's d and 0.7 for a metal's p."}, "notes": ["Our DFT code projects the states on free atoms' orbitals, made orthogonal by Löwdin's method, and our own script averages over energy, so counts and shares are approximate.", "A shell's centre is the mean energy of the middle 80% of its filled states, over all its element's atoms, and its marks are the means around their 10% and 90% points. Its count includes its share of the bonds, so a formally empty shell has one too.", "Energies are from the Fermi level, and states are counted down to −12 eV, or −17 for Ga 4s and Ga 4p. A shell may have gaps between its marks, so its centre is a mean and needn't be a level. Weight in a distant band can pull a mark far out, and the centre too.", "Densities of states are of both spins, and are converged to about 5%, except beside narrow peaks and in dips. Those at the Fermi level are averaged over about 0.1 eV, so beside a steep edge they take in its tail."], "caution": "Some of these results are doubtful; see the notes after them.", "structure": {"cell": {"a": 5.19, "b": 5.308, "c": 5.27, "alpha": 93.41, "beta": 94.19, "gamma": 94.37}, "sites": [["Mg", "1a", 0, 0, 0], ["Ag", "2i", 0.0547, 0.7517, 0.4557], ["Ag", "2i", 0.2492, 0.551, 0.9361], ["Ag", "2i", 0.4553, 0.0629, 0.7501], ["Ga", "1h", 0.5, 0.5, 0.5]], "relaxed_in": "r²SCAN", "starting_structure": "a calculated one from the Alexandria database"}, "values": {"filled_shells": {"Ag 4d": {"electrons_per_atom": 9.8, "centre_eV": -5.0, "lower_mark_eV": -6.2, "upper_mark_eV": -3.8}, "Ga 4s": {"electrons_per_atom": 1.6, "centre_eV": -6.07, "lower_mark_eV": -8.4, "upper_mark_eV": -1.2}, "Ga 4p": {"electrons_per_atom": 2.6, "centre_eV": -3.14, "lower_mark_eV": -6.3, "upper_mark_eV": -0.4}}, "states_at_the_fermi_level_per_eV_per_atom": 0.33, "mean_states_per_eV_per_atom_in_ranges_from_the_fermi_level": {"−1.5 to 0 eV": 0.29, "−0.3 to 0 eV": 0.3, "0 to 0.3 eV": 0.35, "0 to 1.5 eV": 0.27}, "shares_at_the_fermi_level_percent": {"Ga 4p": 22, "Ag 4d": 10, "Ga 4s": 3, "the rest": 65}, "states_at_the_fermi_level_per_eV_per_atom_of_its_element": {"Ag 4d": 0.042, "Ga 4s": 0.082, "Ga 4p": 0.57}}, "ground_state": {"method": "r²SCAN", "program": "our DFT code", "energy_above_hull_meV_per_atom": 75, "magnetic_order": "none"}, "notes_on_the_results": {"notes": ["Within 1.5 eV of the Fermi level the density of states, per eV and atom and averaged over about 0.1 eV, is highest (0.35) at +0.15 eV. Within 1.5 eV of the Fermi level it is lowest (0.23) at +0.60 eV.", "The rest of the states lies in shells that aren't named, such as most elements' outer s, or in no orbital, as between the atoms. At the Fermi level it is so large that the named shells are a poor description. Most metals' empty p shells aren't projected on, so their neighbours' counts and shares take in part of that weight.", "The remaining notes are on the crystal's structure and ground state.", "Another structure of this formula, one from Alexandria in space group P4/mmm, lies 53 meV per atom below the crystal."]}, "run_times": {"this_property": ["Our DFT code, r²SCAN single point with density of states (8 atoms, 7×7×7 k-mesh, 13×13×13 k-mesh for the density of states): 75 s on 16 vCPUs (Intel Xeon)."]}}